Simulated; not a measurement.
{"formula": "Ba2ScSbO6", "space_group": "Fm-3m", "property": "point defect", "of": {"defect": "Ba on Sc's site"}, "method": {"name": "HSE06 supercell at one k-point, with the atoms held where r²SCAN left them after a search in PBEsol, and corrected for its size", "program": "VASP 6.6.1, with our DFT code for the band gap and the permittivities, and pydefect 0.10.1 for the correction", "known_error": "This sort of defect wasn't checked systematically, but donors' levels deeper than 0.1 eV were 0.3 eV from measured ones on average, and anion vacancies' 0.5 eV; it binds localised holes less deeply than our study in r²SCAN, by up to 2 eV in the widest gaps."}, "notes": ["Charges from +1 to −1 were calculated, in a supercell of 60 atoms whose images lie 10.1 Å apart. There, at one mean-value k-point, away from Γ, VASP relaxed ten defect structures with PBEsol, and then, with r²SCAN, the best at each charge that the defect held. A relaxation stops, often at its first step in the second functional, once it is predicted to gain under 4 meV more in the first or 8 meV in the second, and that gain is counted. One that runs out of steps may have up to 50 meV left. The size correction (after Kumagai and Oba) uses a static permittivity of 20.", "Only the nearest neighbours are listed, so longer bonds may be left out.", "The remaining notes are on the crystal's structure and ground state.", "The gap in r²SCAN is typically 20 to 30% too narrow, by our tests."], "caution": "Some of these results are doubtful; see the notes after them.", "values": {"host_band_gap_eV": 5.34, "stable_charges": [0, -1], "further_charges_may_be_stable": true, "transition_levels": [{"charges": "0/-1", "above_valence_band_eV": 0.65, "below_conduction_band_eV": 4.7}]}, "structure": {"cell": {"a": 8.221}, "sites": [["Ba", "8c", 0.25, 0.25, 0.25], ["Sc", "4a", 0, 0, 0], ["Sb", "4b", 0.5, 0.5, 0.5], ["O", "24e", 0.257, 0, 0]], "relaxed_in": "r²SCAN", "starting_structure": "a calculated one from the Materials Cloud three-dimensional crystals database, as copied in the data set Massive Atomic Diversity"}, "ground_state": {"method": "r²SCAN", "program": "our DFT code", "energy_above_hull_meV_per_atom": 0, "magnetic_order": "none"}, "notes_on_the_results": {"notes": ["VASP then ran HSE06 on two of the defect's structures and on the perfect cell, with the atoms held. Those are the states that were stable in r²SCAN or might become so, and the hybrid hasn't tested any other charge. The valence-band top is the perfect cell's highest level, moved by r²SCAN's step from its k-point to the true top, and the gap of 5.3 eV is HSE06's by our DFT code. These values leave out spin–orbit coupling, which hardly changes the ground state's gap.", "As the Fermi level rises through the gap, the defect's charge goes from 0 to −1. (0/−1) lies 0.65 eV above the valence-band top and 4.70 eV below the conduction-band bottom. No positive state was found to be stable in the gap (but no starting structure put a second hole into the first one's distortion).", "Counting from the valence-band top, the study from r²SCAN's energies, in the same gap, has (0/−1) at 0.91 eV. That study's energy at a charge of 0 isn't plain r²SCAN's, whose self-interaction tends to spread a carrier. The trapped hole's energy is taken from its orbital, as calculated in the same structure without that carrier.", "At a charge of −1, it has 6 O at 2.35 Å, where Sc had 6 O at 2.11 Å. At a charge of 0, with one unpaired electron and 86% of the atoms' spin on two O, it has 6 O at 2.33 to 2.45 Å, where Sc had 6 O at 2.11 Å, and one O atom has moved 0.8 Å off its site.", "With self-interaction taken out, the study in r²SCAN traps a hole 0.91 eV from the valence-band top, at a charge of 0. Methods can differ by half an eV or more on such a carrier, even on one structure.", "HSE06 often makes so wide a gap too narrow, by a few tenths of an eV or, in the widest, by over 2 eV, so levels may lie further from one edge or both than is given, and one just inside the true gap may be missed."]}, "run_times": {"this_property": ["Our DFT code, HSE06 single point (10 atoms, 4×4×4 k-mesh): 12 s on 16 vCPUs (Intel Xeon).", "Our DFT code, r²SCAN single point with band energies (10 atoms, 5×5×5 k-mesh, bands at 4 k-points): 8 s on 4 vCPUs (Intel Xeon).", "Our DFT code, r²SCAN DFPT Γ-point phonons, permittivity and Born charges with their ground state (10 atoms, 4×4×4 k-mesh, further k-points of its own for the field's response): 37 s on 4 vCPUs (AMD EPYC).", "pydefect, finite-size charge corrections, 13 runs: 2 to 3 s each on 4 vCPUs, summing to 27 s.", "Its runs, timed or not, include those on the perfect crystal, and the semilocal search for the defect's structures."]}}